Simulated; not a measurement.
{"formula": "Cs3KAu2Sb2", "space_group": "Pm", "property": "spin–orbit splittings at the band edges", "method": {"name": "r²SCAN with spin–orbit coupling", "program": "dft", "known_error": "In our tests on 11 semiconductors with no atom heavier than tellurium, r²SCAN's split-off energies were typically 5% under the measured ones (in Carrier and Wei, arXiv:cond-mat/0403409), while its gaps are usually too narrow, and its spin splittings have had only one test against measurement (Sakano et al., arXiv:1205.3005)."}, "notes": ["The bands, and so the gap, were made self-consistent with spin–orbit coupling, with no atom moved.", "Coordinates of k are in the reciprocal axes of the conventional cell.", "The remaining notes are on the crystal's structure and ground state.", "Without spin–orbit coupling, a narrow gap in r²SCAN+rVV10 of a compound of Sb, Te, Hg or Tl can be too wide as well as too narrow."], "caution": "The crystal's structure or ground state is in some doubt; see the notes after the results.", "structure": {"cell": {"a": 6.503, "b": 6.98, "c": 7.334, "beta": 110.34}, "sites": [["Cs", "1a", 0, 0, 0], ["Cs", "1a", 0.3583, 0, 0.6839], ["Cs", "1b", 0.0605, 0.5, 0.2926], ["K", "1b", 0.7158, 0.5, 0.6075], ["Au", "2c", 0.5257, 0.2517, 0.1564], ["Sb", "1a", 0.7572, 0, 0.4168], ["Sb", "1b", 0.3199, 0.5, 0.8789]], "relaxed_in": "r²SCAN+rVV10", "starting_structure": "a calculated one from the Open Quantum Materials Database"}, "values": {"r²SCAN_gap_without_the_coupling_eV": 1.2, "r²SCAN_gap_with_the_coupling_eV": 1.12, "valence_top_at": "near k = (0.01, 0.01, 0.04)", "conduction_bottom_at": "near k = (0.01, 0.01, 0.48)", "valence_spin_splitting_meV": 12, "valence_spin_splitting_coefficient_α_eV_Å": 0.13, "conduction_spin_splitting_meV": 6, "conduction_spin_splitting_coefficient_α_eV_Å": 0.16}, "ground_state": {"method": "r²SCAN+rVV10", "program": "dft", "energy_above_hull_meV_per_atom": 10, "magnetic_order": "none"}, "notes_on_the_results": {"notes": ["Without the coupling, neither edge is a threefold level that lies clear of the other bands, so no split-off energy is given.", "Spins at the valence edge: the band's two branches lie 12 meV apart. The edge lies 0.046 Å⁻¹ from Γ, where time reversal makes them meet, and 3.0 meV higher than the band there. Near Γ they part by 2αk, with a linear coefficient α of 0.13 eV Å roughly along [2 0 3], 0.06 along [0 1 0], and next to nothing at right angles to both. The spins mix Rashba's pattern with Dresselhaus's. Their component along any one axis makes up at most 81% of their squared length, with each direction of k weighted by its splitting squared. Rashba's pattern makes up 28% of the spins' squared length, with the same weights.", "Spins at the conduction edge: the band's two branches lie 6.1 meV apart. The edge lies 0.020 Å⁻¹ from the zone-boundary point k = (0, 0, 0.5), where time reversal makes them meet, and under 1 meV lower than the band there. Near that point they part by 2αk, with a linear coefficient α of 0.16 eV Å roughly along [1 0 −3], 0.08 along [0 1 0], and next to nothing at right angles to both. The spins mix Rashba's pattern with Dresselhaus's. Their component along any one axis makes up at most 80% of their squared length, with each direction of k weighted by its splitting squared. Rashba's pattern makes up 69% of the spins' squared length, with the same weights.", "The remaining notes are on the crystal's structure and ground state.", "The crystal's relaxation moved far from the starting structure."]}, "run_times": {"this_property": ["r²SCAN single point, 2 runs (8 atoms): 13 s (36 k-points) and 28 s (120 k-points) on 4 vCPUs (Intel Xeon).", "r²SCAN single point with band energies (8 atoms, 36 k-points, bands at 92 k-points): 19 s on 16 vCPUs (Intel Xeon).", "r²SCAN single point with band energies (8 atoms, 36 k-points, bands at 32 k-points): 28 s on 4 vCPUs (Intel Xeon).", "r²SCAN+SOC single point with band energies (8 atoms, 36 k-points, with a search for the band edges over many further k-points): 55 s on 16 vCPUs (Intel Xeon).", "Together these used 24 vCPU-minutes."]}}